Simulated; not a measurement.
{"formula": "Th2N2S", "space_group": "P-3m1", "property": "lattice thermal conductivity", "of": {"temperature_K": 300}, "method": {"name": "the phonons' Boltzmann equation with three-phonon, four-phonon and isotope scattering, and wave-like tunnelling between branches, on forces from r²SCAN", "program": "The DFT code, phono3py 4.13 and FourPhonon 1.3, with our own scripts for the force constants", "known_error": "In our test of r²SCAN near 300 K on 44 crystals that are bonded in three dimensions, it lay typically 13% above single crystals' measured values and 50% above polycrystals', and one in ten was off by a factor of 2."}, "notes": ["The crystal is taken as perfectly ordered, and any mixing of its elements on one kind of site, as in a solid solution, would usually lower the conductivity, and greatly if their masses differ widely.", "The conductivity is a mean over directions, for the perfect lattice as it is at 0 K, whether or not that survives to this temperature.", "The force constants were fitted to the forces in 114 randomly displaced supercells, with Born charges found by perturbation theory with r²SCAN.", "The strongest bonds set the cubic forces' share, which says little of a loosely held atom.", "The carriers' medians are weighted by the heat that each mode carries, and that of the free path needn't be the product of the other two. These medians follow whichever modes still carry the heat, so more scattering can raise them.", "Branches are counted from the lowest at each wavevector.", "The phonons' mesh has 2,601 wavevectors, and a listed mode's share of the heat is that of all its equivalent wavevectors together. The modes nearest Γ also stand for the longer waves that the mesh misses, so their shares, and those of the lowest frequencies, depend on the mesh.", "The grains' walls are taken to scatter every phonon. The values by axis within one grain have the bulk crystal's tunnelling.", "Wavevectors q are in the reciprocal axes of the conventional cell.", "The vibrations are calculated without spin–orbit coupling, which can shift them with such heavy atoms.", "The remaining notes are on the crystal's structure and ground state.", "The gap in r²SCAN is typically 20 to 30% too narrow, by our tests."], "values": {"conductivity_W_per_m_K": 17, "conductivity_by_axis_W_per_m_K": {"a": 20, "b": 20, "c": 10}, "isotopically_pure_conductivity_W_per_m_K": 17, "conductivity_in_100_nm_grains_W_per_m_K": 8.8, "conductivity_by_axis_within_one_100_nm_grain_W_per_m_K": {"a": 11, "b": 11, "c": 3.8}, "frequency_below_which_heat_is_carried_in_100_nm_grains_cm-1": {"50%": 83, "90%": 172}, "percent_of_heat_by_the_lowest_three_branches_in_100_nm_grains": 70, "lattice_thermal_diffusivity_mm2_per_s": 9.4, "isochoric_heat_capacity_MJ_per_m3_K": 1.81, "heat_carriers": {"median_free_path_nm": 73, "median_speed_km_per_s": 2.3, "median_lifetime_ps": 32, "percent_of_heat_capacity_that_carries_half_the_heat": 2.5}, "frequency_below_which_heat_is_carried_cm-1": {"50%": 64, "90%": 133}, "percent_of_heat_by_frequency_cm-1": {"0 to 40": 31, "40 to 60": 16, "60 to 80": 20, "80 to 100": 13, "100 to 120": 7, "120 to 140": 4, "140 to 160": 2, "160 to 180": 2, "over 180": 5}, "percent_of_heat_by_branch": {"1": 30, "2": 24, "3": 29, "4": 5, "5": 6, "6": 2, "7 to 15": 5}, "modes_that_carry_the_most_heat": [{"branch": 3, "at": "q = (1/17, 0, 0)", "equivalent_wavevectors": 6, "frequency_cm-1": 28, "speed_km_per_s": 4.9, "lifetime_ps": 240, "percent_of_heat": 6.4}, {"branch": 3, "at": "q = (0, 0, 1/9)", "equivalent_wavevectors": 2, "frequency_cm-1": 24, "speed_km_per_s": 4.5, "lifetime_ps": 610, "percent_of_heat": 4.5}, {"branch": 1, "at": "q = (0, 1/17, 1/9)", "equivalent_wavevectors": 6, "frequency_cm-1": 20, "speed_km_per_s": 2.6, "lifetime_ps": 520, "percent_of_heat": 3.2}, {"branch": 3, "at": "q = (1/17, 0, 1/9)", "equivalent_wavevectors": 6, "frequency_cm-1": 38, "speed_km_per_s": 4.6, "lifetime_ps": 94, "percent_of_heat": 1.9}, {"branch": 1, "at": "q = (0, 2/17, 1/9)", "equivalent_wavevectors": 6, "frequency_cm-1": 31, "speed_km_per_s": 2.3, "lifetime_ps": 320, "percent_of_heat": 1.2}, {"branch": 1, "at": "q = (1/17, 1/17, 0)", "equivalent_wavevectors": 6, "frequency_cm-1": 24, "speed_km_per_s": 2.5, "lifetime_ps": 200, "percent_of_heat": 1.0}, {"branch": 3, "at": "q = (1/17, 1/17, 0)", "equivalent_wavevectors": 6, "frequency_cm-1": 48, "speed_km_per_s": 4.7, "lifetime_ps": 57, "percent_of_heat": 1.0}, {"branch": 3, "at": "q = (1/17, 1/17, 1/9)", "equivalent_wavevectors": 12, "frequency_cm-1": 54, "speed_km_per_s": 4.4, "lifetime_ps": 34, "percent_of_heat": 1.0}], "heat_capacity_weighted_anharmonic_linewidth_percent_of_frequency": 0.75, "cubic_forces_at_classical_thermal_displacements_percent_of_harmonic": 12, "four_phonon_percent_of_heat_carrying_phonons_scattering": 5, "tunnelling_percent_of_conductivity": 0}, "structure": {"cell": {"a": 4.017, "c": 6.953}, "sites": [["Th", "2d", "1/3", "2/3", 0.2887], ["N", "2d", "1/3", "2/3", 0.6304], ["S", "1a", 0, 0, 0]], "relaxed_in": "r²SCAN", "starting_structure": "a calculated one from the Materials Project"}, "ground_state": {"method": "r²SCAN", "program": "dft", "energy_above_hull_meV_per_atom": 0, "magnetic_order": "none"}, "notes_on_the_results": {"notes": ["The conductivity would be 5% higher without four-phonon scattering, and 3% lower in the relaxation-time approximation.", "Our own correction for the longest sound waves, which phono3py's mesh samples poorly, gives 9% of the conductivity.", "By the fitted force constants, the lowest optical mode at Γ is 99 cm⁻¹, moving the atoms mostly perpendicular to c, with 99% of its kinetic energy on Th; and the lowest mode of the waves that double the cell, at A, is 50 cm⁻¹, moving the atoms mostly perpendicular to c, with 95% of its kinetic energy on Th.", "A separate calculation of its harmonic spectrum, by frozen waves, found no imaginary mode at its own wavevectors."]}, "run_times": {"this_property": ["Drawing of randomly displaced supercells: 1 s on 4 vCPUs (AMD EPYC).", "r²SCAN single point, 112 runs: from 11 s (20 atoms, 2×2×2 k-mesh) to 40 s (30 atoms, 12 k-points) on 4 vCPUs (AMD EPYC), summing to 45 min.", "r²SCAN single point, 6 runs (30 atoms): from 11 s (18 k-points) to 23 s (36 k-points) on 16 vCPUs, summing to 1.7 min.", "r²SCAN DFPT permittivity and Born charges with their ground state (5 atoms, 196 k-points, further k-points of its own for the field's response): 25 s on 4 vCPUs (AMD EPYC).", "phono3py and FourPhonon, phonon Boltzmann transport with three-phonon scattering and randomly sampled four-phonon processes, after a fit of force constants to given forces (5 atoms, 2,601 three-phonon q-points): 2.6 min on 16 vCPUs (Intel Xeon).", "Together these used 4.2 vCPU-hours."]}}